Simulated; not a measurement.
{"formula": "Cs2WBr2F4", "space_group": "I4/mmm", "property": "effective masses", "method": {"name": "r²SCAN+U+rVV10 without spin–orbit coupling or phonons, as the bare bands' conductivity masses, averaged over each edge's carriers at 300 K", "program": "The DFT code and BoltzTraP2 26.3.1"}, "notes": ["A carrier's mass is the harmonic mean over directions.", "The distance to the next band is the least at one k-point, among the states within 0.1 eV of the edge.", "Spin–orbit coupling on its heavy atoms can change the masses markedly.", "Spin–orbit coupling splits a degenerate valence top, and can make the holes' density-of-states mass lighter.", "The moments are held in their order, which a real crystal may have lost at 300 K. Another order, even of nearly the same energy, can halve or double a heavy mass.", "Values are capped at 50 mₑ. A heavier mass is only rough, and the interpolation's noise can make it far too light.", "These masses can depend strongly on the U, and with the same U two codes differed by a quarter in one of our tests. Real carriers in such a crystal may hop as small polarons, which are left out.", "The remaining notes are on the crystal's structure and ground state.", "The magnetic orders were compared without spin–orbit coupling, which is strong on W, and can change which is lowest.", "r²SCAN+U+rVV10 can choose the wrong magnetic order, or give one to a crystal that really has none."], "caution": "Some of these results are doubtful; see the notes after them.", "values": {"electron_mass_mₑ": "over 50", "electron_masses_by_direction_mₑ": {"in the ab plane": 46, "along c": "over 50"}, "electron_density_of_states_mass_mₑ": 16, "effective_density_of_conduction_states_at_300_K_per_cm3": 1.6e+21, "distance_to_the_next_conduction_band_of_its_spin_eV": 0.96, "hole_mass_mₑ": 5.8, "hole_masses_by_direction_mₑ": {"in the ab plane": 9.0, "along c": 3.4}, "hole_density_of_states_mass_mₑ": 9.0, "effective_density_of_valence_states_at_300_K_per_cm3": 6.8e+20, "distance_to_the_next_valence_band_of_its_spin_eV": 0.0}, "structure": {"cell": {"a": 7.135, "c": 8.743}, "sites": [["Cs", "4d", 0, 0.5, 0.25], ["W", "2a", 0, 0, 0], ["Br", "4e", 0, 0, 0.2956], ["F", "8h", 0.1935, 0.1935, 0]], "relaxed_in": "r²SCAN+U+rVV10 (U = 3 eV on W)", "starting_structure": "a calculated one from the Alexandria database"}, "ground_state": {"method": "r²SCAN+U+rVV10", "program": "dft", "energy_above_hull_meV_per_atom": 0, "magnetic_order": "antiferromagnetic"}, "notes_on_the_results": {"notes": ["Electrons: 45.6 mₑ in the ab plane and 690 along c, with a harmonic mean of 66. Their density-of-states mass, with all bands and valleys, is 16.1 mₑ. At the edge's own wavevector, the next band of its spin lies 0.96 eV higher. Among the states within 0.1 eV of the edge, that vertical distance is no smaller.", "Two bands of one spin meet at the valence top, to within 5 meV.", "The magnetic cell is twice as large as the crystal's primitive cell. That folds the bands, so the next band can be the same one, brought from another wavevector.", "The remaining notes are on the crystal's structure and ground state.", "The gap in r²SCAN+U+rVV10 may be too narrow, but a U on Mo or W can also open a gap in a crystal that is really a metal."], "on_the_method": {"known_error": "We have no test on magnets or on bands as narrow as its electrons' and holes', whose masses depend strongly on the functional and the U, and whose real carriers often hop as small polarons."}}, "run_times": {"this_property": ["r²SCAN+U+rVV10 single point with band energies, 4 runs (18 atoms, 96 k-points, spin-polarised): from 20 s (bands at 20 k-points) to 1.8 min (bands at 320 k-points) on 16 vCPUs (Intel Xeon), summing to 4.5 min.", "BoltzTraP2, band interpolation and Boltzmann transport (18 atoms, 6 bands, 83 irreducible k-points): 2 s on 4 vCPUs (Intel Xeon).", "Together these used 72 vCPU-minutes."]}}